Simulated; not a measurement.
{"formula": "Ba3V2O8", "space_group": "R-3m", "property": "Seebeck coefficient against doping and temperature", "of": {"carriers": "electrons"}, "method": {"name": "Boltzmann equation at a constant relaxation time, on r²SCAN's bands with spin–orbit coupling", "program": "The DFT code and BoltzTraP2 26.3.1", "known_error": "In our only tests with gaps over 1 eV in r²SCAN, on three oxides and TiCoSb, whose gaps reach 2.2 eV, it fell short of all 14 measured coefficients, typically by a third."}, "notes": ["BoltzTraP2 interpolated the bands from 56 k-points that symmetry leaves distinct, and misses further points near the edges by about 2 meV.", "Each mass is that of one parabolic band with as many electrons and the same conductivity or Seebeck coefficient.", "The values without an axis are for grains of all orientations side by side.", "While one sign of carrier conducts, the coefficient depends on how the relaxation time changes with energy, and not on its length. The second set of values has scattering in proportion to the density of states, which in doped crystals missed measurements by more, nearly always falling short, and sometimes had the wrong sign.", "Doping only moves the Fermi level in the static crystal's bands, which is crude at 10²¹ per cm³. Phonon drag and polarons are left out, and whether the crystal can be so doped or so heated isn't calculated.", "The remaining notes are on the crystal's structure and ground state.", "In our tests on thirteen oxides of pentavalent V, the gap in r²SCAN was from 13% narrower than the measured one to 30% wider, and more often wider."], "caution": "Some of these results are doubtful; see the notes after them.", "structure": {"cell": {"a": 5.79, "c": 21.345}, "sites": [["Ba", "3a", 0, 0, 0], ["Ba", "6c", 0, 0, 0.2051], ["V", "6c", 0, 0, 0.4072], ["O", "6c", 0, 0, 0.3277], ["O", "18h", 0.161, 0.839, 0.5657]], "relaxed_in": "r²SCAN", "starting_structure": "a measured one from the Crystallography Open Database"}, "values": {"net_doping_per_cm3": [1e+18, 1e+19, 1e+20, 1e+21], "seebeck_coefficient_microvolt_per_K": {"300 K": [-694, -496, -300, -119], "600 K": [-764, -565, -367, -172], "900 K": [-804, -606, -407, -210]}, "seebeck_coefficient_with_scattering_by_density_of_states_microvolt_per_K": {"300 K": [-636, -438, -244, -72], "600 K": [-716, -518, -320, -126], "900 K": [-763, -564, -366, -168]}, "seebeck_coefficient_by_axis_microvolt_per_K": {"a": {"300 K": [-693, -495, -299, -117], "600 K": [-765, -567, -369, -174], "900 K": [-809, -610, -412, -216]}, "c": {"300 K": [-695, -497, -301, -120], "600 K": [-762, -563, -365, -168], "900 K": [-797, -598, -400, -201]}}, "conductivity_over_relaxation_time_1e18_per_ohm_m_s": {"300 K": [0.011, 0.11, 1.1, 9.4], "600 K": [0.0072, 0.072, 0.71, 6.2], "900 K": [0.0046, 0.046, 0.46, 4.1]}, "conductivity_over_relaxation_time_by_axis_1e18_per_ohm_m_s": {"a": {"300 K": [0.0096, 0.096, 0.95, 8.3], "600 K": [0.0064, 0.064, 0.63, 5.5], "900 K": [0.0042, 0.042, 0.41, 3.7]}, "c": {"300 K": [0.013, 0.13, 1.3, 11], "600 K": [0.0088, 0.088, 0.87, 7.6], "900 K": [0.0055, 0.055, 0.55, 4.9]}}, "fermi_level_above_the_conduction_band_bottom_eV": {"300 K": [-0.15, -0.09, -0.02, 0.06], "600 K": [-0.36, -0.24, -0.12, 0.01], "900 K": [-0.6, -0.42, -0.24, -0.05]}, "conductivity_mass_in_electron_masses": {"300 K": [2.6, 2.6, 2.6, 3.0], "600 K": [3.9, 3.9, 4.0, 4.5], "900 K": [6.1, 6.1, 6.1, 6.8]}, "seebeck_mass_in_electron_masses": {"300 K": [4.7, 4.7, 4.7, 4.4], "600 K": [4.1, 4.1, 4.0, 3.7], "900 K": [3.7, 3.7, 3.7, 3.5]}, "highest_power_factor_over_relaxation_time_1e10_W_per_m_K2_s": {"300 K": 15, "600 K": 19, "900 K": 18}, "doping_at_that_power_factor_per_cm3": {"300 K": 5e+20, "600 K": 8e+20, "900 K": 1e+21}, "seebeck_coefficient_at_that_power_factor_microvolt_per_K": {"300 K": -164, "600 K": -191, "900 K": -210}, "gap_of_these_bands_eV": 4.18}, "ground_state": {"method": "r²SCAN", "program": "dft", "energy_above_hull_meV_per_atom": 0, "magnetic_order": "none"}, "notes_on_the_results": {"notes": ["The bands have a gap of 4.18 eV, against a gap of 4.19 eV without spin–orbit coupling.", "Within 0.3 eV of their bottom, the conduction bands have minima at the zone-boundary point k = (0.5, 0, 0.5) (3 valleys), at a point near k = (0.35, 0.35, 0) (2 valleys, 0.24 eV higher) and at the zone-boundary point k = (0, 0, 1.5) (one valley, shared by 2 bands, 0.26 eV higher). Here k is in the reciprocal axes of the conventional cell. Valleys with a barrier of under 15 meV between them count as one.", "The highest power factor is sought among the dopings of 10¹⁷ to 10²¹ per cm³ that give the coefficient the carriers' own sign, and leave the Fermi level within 0.5 eV of the gap. At 900 K it is still rising at one of those limits."]}, "run_times": {"this_property": ["r²SCAN+SOC single point with band energies, 2 runs (13 atoms, 4×4×4 k-mesh): 19 s (bands at 28 k-points) and 68 s (bands at 68 k-points) on 16 vCPUs (AMD EPYC).", "BoltzTraP2, band interpolation and Boltzmann transport (13 atoms, 14 bands, 56 irreducible k-points): 6 s on 4 vCPUs (AMD EPYC).", "BoltzTraP2, band interpolation and search for valleys (13 atoms, 14 bands, 56 irreducible k-points): 3 s on 4 vCPUs (AMD EPYC).", "Together these used 24 vCPU-minutes."]}}